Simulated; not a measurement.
{"material": "amorphous Si₀.₉Sc₀.₁O₁.₉₅ on monolayer WS₂", "family": "amorphous insulators on monolayer channels", "design": {"channel": "WS2", "host": "Si", "guest": "Sc", "share": 0.1, "nitrogen": 0}, "what": "one periodic stack of amorphous Si₀.₉Sc₀.₁O₁.₉₅ and monolayer WS₂, with two interfaces", "formula": "Sc4W12H8O88S24Si39", "method": "A stack is periodic, with one perfect trigonal prismatic sheet of 12 formula units between the two faces of a film of the insulator. The film was melted and quenched alone by the learned potential PET-MAD, with every mass set to 25 u, and four hydrogens on each face, which extra anions balance (two H₂O in an oxide). Restraints kept it within 21 Å, the anions apart, and each hydrogen on an anion near its face. That potential, with D3's dispersion, laid the sheet on the film and set the stack's height. Then r²SCAN+rVV10 relaxed its atoms for up to about eight steps at Γ, and r²SCAN at one other k-point lined up the sheet and the film's middle by the potentials at their atoms. The insulator's edges are medians over 6 cells of the glass alone, which PET-MAD quenched and r²SCAN relaxed. They are from PBE0 with 1/ε∞ of exact exchange, in one snapshot of PET-MAD's zero-point and 300 K vibrations. The sheet is cut from the 2H crystal, as r²SCAN+rVV10 relaxes that. Its edges are the free sheet's in HSE06, each moved as spin–orbit coupling moves r²SCAN's. The code is our DFT code, but for the crystal, the spin–orbit shifts and the glass's ε∞, which are VASP's. VASP is version 6.6.1, in our patched build r9 for the channel, and its unpatched build for the permittivity. Stacks and cells of the glass are tested by their structures, with limits of our own, and those that fail are left out of the means. A stack fails if its film flew apart in the melt, if its film is polarised, if it holds a molecule of N₂, or if it partly crystallised. A cell of the glass fails for either of the last two reasons, and also counts as partly crystallised if neighbouring cations' bond-order vectors q₆ overlap by over 0.5 on average. One with a bond between two anions is also run in r²SCAN on 2×2×2 k-points, and fails unless it has a gap of at least 0.5 eV there. Any that fail several tests are counted under only one. The method's own check against measurements was made without these tests. A film counts as polarised if its ions' formal charges, such as −2 for O, add up to a dipole of over 15 e Å, or if its potential varies by over 1 eV with depth. That potential is r²SCAN's at the atoms, less the bulk glass's, averaged over each of six layers 3 Å deep, and without the part that the two surfaces share in the median of this design's films. In 3 of the 6 cells of the glass that count, the conduction edge passes over a different number of empty levels in the snapshot than at rest, so its shift with the vibrations is partly a change of level.", "check_against_measurements": {"summary": "This method failed its check, against 20 barriers for holes by photoemission on MoS₂ and WS₂ of one or more layers. A change of insulator was 1.31 eV off (root mean square), where 0.5 was allowed and predicting no change gives 1.28. The values were 1.0 eV off, and the worst, one each of TiO₂ and ZnO, 2.5 eV. Three changes of channel on silica were 0.95 eV off, against 0.57. Six conduction edges by internal photoemission were from 0.4 eV too low to 1.4 eV too high. These figures are from before hydrogen was tethered to the anions in the melt. The channel's gap, which the barrier for electrons subtracts, is unchecked, as are the density, the permittivity and the bonds.", "properties": {}}, "caveats": ["A stack has a gap if r²SCAN gives it over 0.3 eV at its one k-point. The others are averaged in, and the mean is unsound if they are the majority.", "By our own rule, a cell is partly crystallised if its cations' strongest Bragg peak is over half a perfect crystal's. Glassy ones have 0.15 to 0.4 of it, and some lie between.", "The hybrid's gaps of these glasses can miss those of real films by about 2 eV either way. Silica's is 9.9 eV against a measured 8.9 (Afanas'ev and Stesmans, 2000).", "The quick quench leaves defects in some films, such as molecules of water, or silicon with under four anions."], "caution": "Some of these results are doubtful; see the notes after them.", "against_photoemission": "This very pair wasn't compared. In the check's SiO₂ on monolayer WS₂, the barrier for holes is 0.97 eV above one group's measured value. In the check's SiO₂ on multilayer WS₂, the insulator's conduction edge over the channel's valence edge is 0.59 eV above one group's measured value, and the barrier for holes is 0.85 eV above one group's measured value. This design may miss by another amount.", "this_stack": {"electron_barrier_ev": 3.047, "hole_barrier_ev": 3.984, "r2scan_gap_at_one_k_point_ev": 2.376}, "mean_of_all_stacks": {"electron_barrier_ev": 2.658, "hole_barrier_ev": 4.379, "percent_with_a_gap": 100.0}, "stacks_in_the_mean": "7 of 16", "partly_crystallised": false, "strongest_bragg_peak_of_the_cations": 0.198, "closest_pair_across_without_hydrogen": {"atoms": "S–Sc", "angstrom": 2.74}, "hydrogens_on_no_anion": 0, "oxygens_with_two_or_more_hydrogens": 0, "silicons_with_under_four_anions": 0, "quench_ps": 13.8, "structure_from_learned_potential": {"lattice_angstrom": [[10.97, 0.0, 0.0], [-5.485, 9.5, 0.0], [0.0, 0.0, 26.804]], "sites_fractional": [["W", 0.1496, 0.651, 0.0533], ["S", 0.8138, 0.3187, 0.9958], ["S", 0.8133, 0.3168, 0.1121], ["W", 0.3146, 0.984, 0.0528], ["S", 0.98, 0.6501, 0.9957], ["S", 0.9826, 0.6518, 0.1107], ["W", 0.1472, 0.1513, 0.0526], ["S", 0.8144, 0.8182, 0.9963], ["S", 0.8145, 0.8176, 0.1121], ["W", 0.3138, 0.485, 0.0529], ["S", 0.9792, 0.1507, 0.9952], ["S", 0.9821, 0.1521, 0.1117], ["W", 0.4803, 0.8166, 0.054], ["S", 0.1465, 0.4838, 0.9947], ["S", 0.1478, 0.4839, 0.1117], ["W", 0.4797, 0.3168, 0.0527], ["S", 0.1471, 0.9839, 0.9945], ["S", 0.1488, 0.986, 0.1107], ["W", 0.6468, 0.6502, 0.0538], ["S", 0.314, 0.3181, 0.9941], ["S", 0.3131, 0.3179, 0.1103], ["W", 0.8144, 0.9846, 0.0542], ["S", 0.4817, 0.6516, 0.9954], ["S", 0.4804, 0.6498, 0.1121], ["W", 0.6471, 0.1507, 0.0536], ["S", 0.3153, 0.8172, 0.9948], ["S", 0.3143, 0.8185, 0.1119], ["W", 0.8125, 0.4829, 0.0541], ["S", 0.4821, 0.1511, 0.9947], ["S", 0.4801, 0.1513, 0.1113], ["W", 0.9816, 0.8189, 0.0535], ["S", 0.6482, 0.4847, 0.9952], ["S", 0.6438, 0.4816, 0.1113], ["W", 0.9805, 0.3181, 0.0535], ["S", 0.6474, 0.9829, 0.9961], ["S", 0.6476, 0.9848, 0.1122], ["O", 0.5071, 0.35, 0.6064], ["O", 0.4975, 0.5997, 0.8198], ["Si", 0.664, 0.1501, 0.8552], ["O", 0.3534, 0.0594, 0.2632], ["Si", 0.6876, 0.873, 0.5942], ["O", 0.7881, 0.6766, 0.8204], ["O", 0.5039, 0.843, 0.4846], ["O", 0.5513, 0.845, 0.7449], ["O", 0.3437, 0.8423, 0.8027], ["O", 0.6149, 0.0069, 0.8236], ["Si", 0.3583, 0.6661, 0.2791], ["O", 0.1819, 0.3355, 0.479], ["O", 0.4696, 0.8654, 0.3872], ["O", 0.5216, 0.2751, 0.4375], ["Sc", 0.8931, 0.4827, 0.5117], ["Si", 0.4198, 0.1454, 0.7448], ["O", 0.7202, 0.5469, 0.4385], ["O", 0.8163, 0.2443, 0.5239], ["Si", 0.5955, 0.3089, 0.5674], ["O", 0.1453, 0.8138, 0.2408], ["O", 0.9991, 0.9102, 0.7867], ["Si", 0.8046, 0.1906, 0.4647], ["O", 0.1426, 0.4175, 0.6765], ["Si", 0.8989, 0.9616, 0.4687], ["O", 0.9181, 0.2429, 0.615], ["O", 0.0494, 0.6406, 0.6574], ["O", 0.6103, 0.8339, 0.6478], ["Si", 0.5881, 0.3091, 0.8329], ["O", 0.0828, 0.4798, 0.5314], ["O", 0.3858, 0.8203, 0.2594], ["O", 0.7946, 0.5922, 0.2047], ["O", 0.8501, 0.1924, 0.2453], ["O", 0.1921, 0.3738, 0.5828], ["Si", 0.9914, 0.9307, 0.5743], ["O", 0.329, 0.3509, 0.6738], ["Si", 0.957, 0.7883, 0.8282], ["Si", 0.512, 0.946, 0.4407], ["Si", 0.1918, 0.7001, 0.804], ["O", 0.499, 0.6587, 0.2907], ["O", 0.9223, 0.3936, 0.3168], ["O", 0.5004, 0.2804, 0.782], ["Si", 0.682, 0.3881, 0.4236], ["O", 0.0421, 0.0823, 0.4324], ["Si", 0.775, 0.183, 0.5816], ["Si", 0.4262, 0.1487, 0.4763], ["O", 0.2585, 0.0687, 0.7622], ["Si", 0.2872, 0.1573, 0.2463], ["O", 0.2647, 0.1156, 0.4729], ["O", 0.1114, 0.0791, 0.594], ["O", 0.2648, 0.8688, 0.3335], ["O", 0.2157, 0.7228, 0.4185], ["Si", 0.3077, 0.7737, 0.3682], ["Si", 0.0385, 0.692, 0.7134], ["O", 0.9609, 0.846, 0.8848], ["Si", 0.4726, 0.3412, 0.6644], ["O", 0.6568, 0.6582, 0.3635], ["O", 0.4037, 0.2801, 0.2107], ["O", 0.4802, 0.1796, 0.5325], ["O", 0.79, 0.3488, 0.4504], ["Si", 0.3229, 0.5071, 0.8178], ["O", 0.0682, 0.0869, 0.7033], ["O", 0.5257, 0.1684, 0.8698], ["O", 0.595, 0.493, 0.2783], ["Si", 0.1759, 0.0447, 0.4232], ["Si", 0.9447, 0.6547, 0.6151], ["O", 0.6889, 0.0148, 0.5782], ["O", 0.2504, 0.2351, 0.291], ["Si", 0.8737, 0.4986, 0.3413], ["O", 0.5552, 0.6459, 0.4573], ["Sc", 0.9936, 0.6453, 0.2116], ["O", 0.7156, 0.4, 0.3638], ["O", 0.4352, 0.1915, 0.6872], ["O", 0.7345, 0.3018, 0.8242], ["O", 0.0207, 0.8016, 0.586], ["Si", 0.5703, 0.7554, 0.7007], ["O", 0.6006, 0.4603, 0.6971], ["Si", 0.5002, 0.9317, 0.7791], ["O", 0.2324, 0.5877, 0.8277], ["Si", 0.2797, 0.2785, 0.3487], ["O", 0.6083, 0.7528, 0.552], ["O", 0.5942, 0.4437, 0.8593], ["O", 0.6741, 0.242, 0.6008], ["O", 0.998, 0.664, 0.4783], ["Si", 0.505, 0.7043, 0.5038], ["O", 0.2691, 0.3901, 0.8618], ["O", 0.0969, 0.8796, 0.4156], ["Si", 0.743, 0.6108, 0.6971], ["O", 0.0957, 0.8573, 0.7069], ["O", 0.4957, 0.0523, 0.7467], ["O", 0.7671, 0.1565, 0.8992], ["Si", 0.8748, 0.3469, 0.2583], ["O", 0.655, 0.6951, 0.8986], ["Si", 0.0888, 0.2609, 0.4306], ["O", 0.1314, 0.6493, 0.7479], ["Si", 0.7302, 0.498, 0.2538], ["O", 0.2647, 0.1389, 0.3763], ["O", 0.872, 0.6167, 0.73], ["O", 0.6979, 0.4366, 0.5331], ["O", 0.6943, 0.7209, 0.7156], ["Sc", 0.061, 0.4522, 0.6111], ["Si", 0.2901, 0.4614, 0.7029], ["Si", 0.0665, 0.7184, 0.4258], ["O", 0.8447, 0.8997, 0.6006], ["O", 0.4047, 0.0009, 0.4553], ["O", 0.0691, 0.7271, 0.8287], ["Si", 0.2042, 0.4378, 0.5273], ["O", 0.9958, 0.4713, 0.2238], ["O", 0.8648, 0.5867, 0.2928], ["O", 0.3544, 0.579, 0.5201], ["O", 0.4181, 0.6172, 0.6918], ["Si", 0.6853, 0.668, 0.4233], ["O", 0.1657, 0.3072, 0.3775], ["O", 0.1372, 0.0608, 0.2182], ["O", 0.282, 0.6417, 0.3336], ["O", 0.2695, 0.5423, 0.2395], ["O", 0.9736, 0.6156, 0.3802], ["Si", 0.1006, 0.9886, 0.7381], ["O", 0.6607, 0.0881, 0.4345], ["Si", 0.6343, 0.6069, 0.8479], ["Sc", 0.1058, 0.2087, 0.6412], ["O", 0.9696, 0.9261, 0.514], ["O", 0.9469, 0.2646, 0.4295], ["O", 0.9228, 0.5188, 0.586], ["O", 0.7253, 0.3464, 0.2491], ["Si", 0.2883, 0.8916, 0.2734], ["O", 0.8047, 0.6403, 0.6408], ["O", 0.4244, 0.4264, 0.3527], ["O", 0.281, 0.4373, 0.7626], ["O", 0.8134, 0.827, 0.4335], ["Si", 0.5439, 0.5606, 0.3218], ["O", 0.8285, 0.051, 0.4833], ["H", 0.1704, 0.5124, 0.2332], ["H", 0.93, 0.1787, 0.2453], ["H", 0.1093, 0.9619, 0.22], ["H", 0.4116, 0.3709, 0.2148], ["H", 0.7548, 0.0681, 0.9108], ["H", 0.7522, 0.7495, 0.9093], ["H", 0.0484, 0.8899, 0.903], ["H", 0.3253, 0.3472, 0.8682]]}, "structure_after_r2scan": {"lattice_angstrom": [[10.97, 0.0, 0.0], [-5.485, 9.5, 0.0], [0.0, 0.0, 26.804]], "sites_fractional": [["W", 0.1338, 0.6329, 0.0538], ["S", 0.7979, 0.3013, 0.9964], ["S", 0.7983, 0.2992, 0.1135], ["W", 0.2992, 0.9659, 0.0537], ["S", 0.9645, 0.6321, 0.9962], ["S", 0.9685, 0.6343, 0.1122], ["W", 0.1313, 0.1329, 0.0537], ["S", 0.7991, 0.8005, 0.9969], ["S", 0.7985, 0.7998, 0.1132], ["W", 0.2984, 0.4663, 0.0536], ["S", 0.9639, 0.133, 0.9957], ["S", 0.9662, 0.1339, 0.113], ["W", 0.4655, 0.7992, 0.0545], ["S", 0.1314, 0.4658, 0.9951], ["S", 0.1331, 0.4662, 0.1125], ["W", 0.4644, 0.2989, 0.0538], ["S", 0.1319, 0.9658, 0.9953], ["S", 0.1329, 0.9668, 0.1119], ["W", 0.6315, 0.6324, 0.0545], ["S", 0.2983, 0.2994, 0.9949], ["S", 0.2972, 0.2993, 0.1117], ["W", 0.7986, 0.9669, 0.0548], ["S", 0.4658, 0.6332, 0.9957], ["S", 0.4644, 0.6318, 0.113], ["W", 0.6319, 0.1332, 0.0546], ["S", 0.2998, 0.7993, 0.9953], ["S", 0.2991, 0.7999, 0.1128], ["W", 0.797, 0.4655, 0.0551], ["S", 0.466, 0.1328, 0.9954], ["S", 0.4643, 0.1327, 0.1128], ["W", 0.9657, 0.8005, 0.0543], ["S", 0.6324, 0.4665, 0.9957], ["S", 0.6283, 0.4639, 0.1127], ["W", 0.965, 0.3002, 0.0543], ["S", 0.6318, 0.9662, 0.9962], ["S", 0.6316, 0.9664, 0.1133], ["O", 0.5099, 0.3534, 0.6061], ["O", 0.4984, 0.5991, 0.8185], ["Si", 0.6723, 0.1548, 0.8541], ["O", 0.3621, 0.065, 0.2639], ["Si", 0.6926, 0.8784, 0.594], ["O", 0.7898, 0.6783, 0.8197], ["O", 0.5039, 0.8479, 0.4858], ["O", 0.5535, 0.8475, 0.7442], ["O", 0.3488, 0.846, 0.8037], ["O", 0.6216, 0.0123, 0.8219], ["Si", 0.3602, 0.6696, 0.2795], ["O", 0.1865, 0.3417, 0.4777], ["O", 0.4726, 0.8682, 0.388], ["O", 0.5257, 0.2803, 0.4376], ["Sc", 0.8974, 0.4878, 0.5114], ["Si", 0.4219, 0.1475, 0.7447], ["O", 0.7225, 0.552, 0.4392], ["O", 0.8202, 0.2494, 0.5238], ["Si", 0.5998, 0.3139, 0.5673], ["O", 0.148, 0.8202, 0.2422], ["O", 0.0004, 0.9124, 0.7858], ["Si", 0.8079, 0.1952, 0.4647], ["O", 0.1468, 0.4223, 0.6754], ["Si", 0.9038, 0.9676, 0.4686], ["O", 0.9223, 0.2473, 0.6145], ["O", 0.0544, 0.6471, 0.6569], ["O", 0.6142, 0.8362, 0.6473], ["Si", 0.5928, 0.3116, 0.8329], ["O", 0.0876, 0.4849, 0.5304], ["O", 0.3885, 0.824, 0.2601], ["O", 0.7894, 0.5892, 0.2048], ["O", 0.8578, 0.1997, 0.2473], ["O", 0.1948, 0.3766, 0.5817], ["Si", 0.9967, 0.9361, 0.5742], ["O", 0.3323, 0.3542, 0.6733], ["Si", 0.9583, 0.7908, 0.8275], ["Si", 0.5137, 0.9501, 0.4412], ["Si", 0.1958, 0.7047, 0.8038], ["O", 0.501, 0.6618, 0.2908], ["O", 0.9289, 0.4031, 0.3178], ["O", 0.5026, 0.281, 0.7823], ["Si", 0.6859, 0.3941, 0.4236], ["O", 0.0465, 0.0882, 0.4325], ["Si", 0.7789, 0.1879, 0.5815], ["Si", 0.4304, 0.1541, 0.4763], ["O", 0.2604, 0.0717, 0.762], ["Si", 0.3004, 0.1662, 0.2463], ["O", 0.2694, 0.1232, 0.4736], ["O", 0.1182, 0.0833, 0.5943], ["O", 0.2691, 0.8739, 0.3343], ["O", 0.2175, 0.7255, 0.4187], ["Si", 0.3109, 0.7775, 0.3686], ["Si", 0.043, 0.6984, 0.7128], ["O", 0.961, 0.8498, 0.8837], ["Si", 0.4757, 0.3441, 0.6642], ["O", 0.662, 0.6651, 0.3635], ["O", 0.4213, 0.2889, 0.2119], ["O", 0.4866, 0.1837, 0.5323], ["O", 0.7938, 0.3538, 0.4503], ["Si", 0.3237, 0.5082, 0.817], ["O", 0.071, 0.0925, 0.7034], ["O", 0.5343, 0.172, 0.8701], ["O", 0.5961, 0.494, 0.2805], ["Si", 0.1812, 0.0521, 0.4237], ["Si", 0.9487, 0.6586, 0.6147], ["O", 0.6919, 0.0197, 0.5785], ["O", 0.2625, 0.2437, 0.2909], ["Si", 0.8776, 0.5067, 0.3413], ["O", 0.5598, 0.655, 0.4566], ["Sc", 0.991, 0.6516, 0.2139], ["O", 0.7197, 0.4073, 0.364], ["O", 0.4376, 0.1945, 0.6871], ["O", 0.7394, 0.306, 0.8228], ["O", 0.0232, 0.8051, 0.5853], ["Si", 0.5739, 0.7583, 0.7003], ["O", 0.6046, 0.4631, 0.6968], ["Si", 0.5037, 0.9349, 0.7787], ["O", 0.2342, 0.59, 0.8265], ["Si", 0.285, 0.285, 0.3487], ["O", 0.6156, 0.7594, 0.5512], ["O", 0.5977, 0.446, 0.8589], ["O", 0.6787, 0.2476, 0.6009], ["O", 0.0005, 0.6694, 0.4782], ["Si", 0.5093, 0.7104, 0.5038], ["O", 0.268, 0.3908, 0.8607], ["O", 0.103, 0.8872, 0.4163], ["Si", 0.7468, 0.6141, 0.6968], ["O", 0.0975, 0.863, 0.7056], ["O", 0.496, 0.0529, 0.7457], ["O", 0.7758, 0.1578, 0.8972], ["Si", 0.8797, 0.353, 0.2595], ["O", 0.6532, 0.6968, 0.8973], ["Si", 0.0919, 0.2661, 0.4296], ["O", 0.1387, 0.6587, 0.7469], ["Si", 0.7283, 0.4973, 0.2543], ["O", 0.27, 0.146, 0.3769], ["O", 0.8763, 0.6203, 0.7295], ["O", 0.7025, 0.442, 0.5333], ["O", 0.6982, 0.7242, 0.7152], ["Sc", 0.0664, 0.4566, 0.6102], ["Si", 0.2934, 0.4646, 0.7023], ["Si", 0.0703, 0.7253, 0.4259], ["O", 0.851, 0.908, 0.6007], ["O", 0.4062, 0.0055, 0.455], ["O", 0.0721, 0.7312, 0.828], ["Si", 0.2087, 0.4425, 0.5264], ["O", 0.9973, 0.4793, 0.2245], ["O", 0.8668, 0.5918, 0.292], ["O", 0.3601, 0.5832, 0.5206], ["O", 0.4221, 0.62, 0.6914], ["Si", 0.69, 0.6743, 0.4233], ["O", 0.166, 0.3095, 0.376], ["O", 0.1519, 0.0734, 0.2172], ["O", 0.285, 0.6454, 0.3342], ["O", 0.2698, 0.5447, 0.2405], ["O", 0.9761, 0.6264, 0.3797], ["Si", 0.1029, 0.9928, 0.7378], ["O", 0.6627, 0.0924, 0.4354], ["Si", 0.6357, 0.6082, 0.8471], ["Sc", 0.1071, 0.2113, 0.641], ["O", 0.9751, 0.9333, 0.514], ["O", 0.9496, 0.2688, 0.4292], ["O", 0.9278, 0.5225, 0.5858], ["O", 0.7273, 0.3475, 0.2517], ["Si", 0.2923, 0.8968, 0.274], ["O", 0.8084, 0.6435, 0.6403], ["O", 0.4275, 0.4343, 0.3549], ["O", 0.2813, 0.4386, 0.7617], ["O", 0.8198, 0.8325, 0.4337], ["Si", 0.5466, 0.5657, 0.3226], ["O", 0.8321, 0.0558, 0.4833], ["H", 0.1722, 0.5184, 0.233], ["H", 0.9379, 0.187, 0.2438], ["H", 0.1219, 0.974, 0.2185], ["H", 0.4228, 0.3774, 0.2128], ["H", 0.7886, 0.0775, 0.8992], ["H", 0.7495, 0.7518, 0.9089], ["H", 0.0479, 0.8956, 0.9022], ["H", 0.3224, 0.3465, 0.8681]]}, "definitions": "The barrier for holes is the channel's valence edge less the insulator's, and that for electrons is the insulator's conduction edge less the channel's. By our own rule, the glass's valence edge passes over one filled level for every 20 anions, which in oxides usually puts it 0.2 to 0.7 eV under the highest, and with nitrogen can put it further. Its conduction edge passes over up to as many empty levels that are spread over fewer than ten atoms.", "notes_on_the_results": {"caveats": ["The barriers rest on the dipoles of the film's faces, which the potential and the assumed amount of hydrogen set, and the standard errors leave that out. The potential feels no long-range field, and nothing keeps a film unpolarised. So a stack's barriers are for the film's middle, between faces whose own can differ by up to 1 eV in the stacks that count. An insulator that is grown on a sheet may meet it quite differently, and its screening of the sheet's gap isn't included."]}, "run_times": ["r²SCAN and HSE06 on the channel in our DFT code, 2 runs (3 to 12 atoms): 22 to 28 s each on 16 vCPUs (AMD EPYC, Intel Xeon).", "melt, quench and vibrations of the glass with PET-MAD, 6 runs (115 atoms): 929 to 3,135 s each on 4 vCPUs (AMD EPYC, Intel Xeon).", "r²SCAN relaxation of the glass in our DFT code, 6 runs (115 atoms): 183 to 496 s each on 16 vCPUs (AMD EPYC, Intel Xeon).", "levels of the glass in our DFT code, once with HSE06 and twice with dielectric-dependent PBE0, 6 runs (115 atoms): 244 to 432 s each on 16 vCPUs (AMD EPYC, Intel Xeon).", "melt and quench of the film with PET-MAD, 16 runs (139 atoms): 1,006 to 2,471 s each on 4 vCPUs (AMD EPYC, Intel Xeon).", "relaxation of the sheet on the film with PET-MAD and D3, 16 runs (175 atoms): 314 to 818 s each on 4 vCPUs (AMD EPYC, Intel Xeon).", "r²SCAN+rVV10 relaxation of the stack in our DFT code, 16 runs (175 atoms): 59 to 220 s each on 16 vCPUs (AMD EPYC, Intel Xeon)."]}